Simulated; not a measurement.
{"film": "amorphous Ga–Zn oxide (Ga:Zn = 1:1)", "defect": "one added H", "method": "Plane-wave PAW DFT in VASP 6.6.1, with the potentials In_d, Ga_d_GW, Zn, O and H, at 450 eV, in a periodic amorphous cell of about 72 metal atoms, made self-consistent at the one k-point (¼, ¼, ¼). Each run begins with a rough one in PBEsol, which in a charged cell gives a BRMIX warning, as it starts from neutral atoms. Every run is a single point at a structure that r²SCAN relaxed in our DFT code, in a cell that a learned potential had quenched. A defect's structure is a minimum from a search about one site. It needn't be the lowest there, nor its charge the stable one. The cell has one defect for about 100 O, and a uniform background cancels any charge. Its O are matched to the perfect film's by the least movement, which also names any vacant site, and a distance from the defect is from the nearest of that site and its H. r²SCAN and LAK are meta-GGAs, and HSE06 is a screened hybrid. A quadrupole coupling, as NMR sees it, is C_Q = eQV_zz/h, where V_zz is the largest principal value in size of the electric field gradient at the nucleus, with the atoms at rest and no spin. η is that tensor's asymmetry, from 0 to 1, and near 1 the sign of C_Q means little. Q is 2.85783 for ²H, −25.58 for ¹⁷O, 772 for ¹¹⁵In, 107 for ⁷¹Ga and 122 for ⁶⁷Zn, in mb (Pyykkö, Mol. Phys. 116, 1328, 2018), the last good to 8%. The cores are frozen, so their polarisation is left out. The atoms described are any H, any hydroxyl's O, the nearest metal to any H on metal and, where electrons are trapped, the nearby metal or pair of metals whose spheres gain most s electrons in r²SCAN. Beside an H, those must also match the metals that hold the electrons in our DFT code. If that leaves no O or no metal, the most changed one is added, which is that within 4 Å whose 1s level the defect moves most, up or down. In, Ga and Zn count as bonded to O within 2.65, 2.35 and 2.5 Å, and to H within 2.45, 2.2 and 2.25, and H to O within 1.3.", "film's_making": "The film is modelled by 8 cubic, periodic and stoichiometric cells of 162 atoms, with no surface and no hydrogen of their own. A learned potential cooled each from a melt, at 10 K/ps from 1,900 to 700 K, at no pressure. r²SCAN relaxed the cells to zero pressure, though a cube keeps a shear stress of about 1 GPa, and aged them: it put a vacancy (neutral, and +2) or a proton at each O, or a hydride beside each metal atom, relaxed, undid that and relaxed again, and kept any form that was over 0.04 eV lower with no O–O or metal–metal bond. A wider search can still find lower ones. A sputtered or ALD film isn't made so, and its structure may differ.", "known_errors": "Against PySCF's r²SCAN with all electrons in 11 small molecules, the gradients at In, Ga and Zn were on average 10 to 12% too small with the usual potentials, and 2 to 4% with semicore ones, which free the next s and p shells. With either they were about 4% too small at O, and 3% too large at H. In four cells of amorphous InGaZnO₄, semicore potentials raised In's by 10%, Ga's by 9% and Zn's by 4%. No value here is corrected for that. In five defects' cells with the usual potentials, a cutoff of 600 eV or four k-points moved an element's in r²SCAN by under 1% on average. No larger cell was tried, and no second code has repeated a film.", "lab_check": "Against seven measured couplings of Zn, Ga and O in crystalline oxides and hydroxides, r²SCAN's median miss was 20%, which misses our bar of 15%, LAK's 20% and HSE06's 18%. r²SCAN's were 20 to 26% too small at three Ga, 43% at the one Zn, and up to 17% too large at three O. With semicore potentials, which we tried afterwards, its median miss was 18%. We found none at In or H, or in a film.", "series": "Quadrupole couplings: added H atoms in amorphous Ga–Zn oxide (Ga:Zn = 1:1)", "cell": {"name": "cell 3, site 78", "atoms_with_no_defect": "Ga36 Zn36 O90", "side_Å": 12.71, "film's_density_g/cm³": 5.17}, "charge": "+1", "hydrogen_is": "a hydroxyl", "atoms_within_4_Å_of_the_defect_or_described_below,_by_their_numbers_in_this_cell,_xyz_in_Å": "H 162: 0.00 0.00 0.00; O 156: -0.86 0.08 0.47; O 141: 1.07 -0.86 -1.47; Zn 43: -2.05 -0.54 -1.21; Zn 56: -0.83 1.92 1.35; Zn 68: -0.64 -1.19 2.10; O 95: 2.79 0.85 -0.17; O 78: 0.44 2.93 0.31; Ga 6: 0.02 -2.25 -2.01; Zn 46: 1.77 2.29 -0.89; Ga 17: 2.83 -0.76 -1.00; O 133: -1.00 -0.78 -2.92; Zn 38: 0.58 0.25 -3.19; O 81: 1.02 -2.07 2.33; O 100: -1.73 -2.58 -1.21; O 91: 1.07 1.97 -2.77; Zn 48: 1.45 -3.20 0.85; O 154: -2.29 -2.23 1.90; O 157: 3.00 -2.34 -0.03; O 139: -3.54 0.61 -1.41; O 72: -0.95 -0.20 3.80; O 115: -0.09 2.46 3.12; O 152: 0.82 -3.78 -1.00", "nuclei": [{"nucleus": "²H of atom 162", "is": "a hydroxyl's H", "neighbours_(and_how_many_O_each_metal_has)": "nearest O at 0.983 and 2.01 Å; its O has Zn at 2.04 Å (4 O), Zn at 2.08 Å (4 O), Zn at 2.15 Å (4 O)", "C_Q_MHz": {"r²SCAN": 0.247, "LAK": 0.246, "HSE06": 0.248}, "η": {"r²SCAN": 0.01, "LAK": 0.02, "HSE06": 0.01}}, {"nucleus": "¹⁷O of atom 156", "is": "a hydroxyl's O", "neighbours_(and_how_many_O_each_metal_has)": "Zn at 2.04 Å (4 O), Zn at 2.08 Å (4 O), Zn at 2.15 Å (4 O); H at 0.983 Å", "from_the_defect_Å": 0.98, "in_the_perfect_film": "Zn at 1.89 Å (4 O), Zn at 1.90 Å (4 O), Zn at 1.91 Å (4 O)", "moved_from_there_Å": 0.4, "in_the_perfect_film_in_r²SCAN": {"C_Q_MHz": 5.2, "η": 0.5}, "C_Q_MHz": {"r²SCAN": -4.75, "LAK": -5.01, "HSE06": -4.83}, "η": {"r²SCAN": 0.53, "LAK": 0.48, "HSE06": 0.53}}, {"nucleus": "⁶⁷Zn of atom 43", "is": "the most changed metal within 4 Å", "neighbours": "O at 1.89, 2.02, 2.06 and 2.15 Å; nearest metal Ga at 2.80 Å", "from_the_defect_Å": 2.44, "in_the_perfect_film": "O at 1.90, 1.93, 2.04 and 2.29 Å; nearest metal Ga at 2.84 Å", "moved_from_there_Å": 0.29, "in_the_perfect_film_in_r²SCAN": {"C_Q_MHz": 34.3, "η": 0.37}, "C_Q_MHz": {"r²SCAN": -25.2, "LAK": -25.4, "HSE06": -26.3}, "η": {"r²SCAN": 0.56, "LAK": 0.57, "HSE06": 0.54}}], "other_atoms_within_4_Å": {"columns": "the atom (and its neighbours), its distance from the defect in Å, C_Q in MHz in the perfect film in r²SCAN, the same here in r²SCAN, LAK and HSE06, and η here in r²SCAN", "rows": ["O 141 (Ga2Zn) 2.01 -4.30 -3.56 -3.34 -3.73 0.29", "Zn 56 (4 O) 2.49 -21.0 11.3 11.5 11.5 0.82", "Zn 68 (4 O) 2.49 -23.9 -18.3 -18.4 -19.1 0.30", "O 95 (GaZn2) 2.92 5.25 4.96 4.49 5.17 0.60", "O 78 (GaZn2) 2.97 4.17 4.70 4.30 4.88 0.43", "Ga 6 (5 O) 3.02 -16.0 7.2 7.2 7.5 0.97", "Zn 46 (4 O) 3.02 24.9 23.1 23.5 23.4 0.24", "Ga 17 (4 O) 3.10 -12.0 13.0 12.9 13.5 0.79", "O 133 (GaZn3) 3.19 -1.98 1.44 1.43 1.42 0.76", "Zn 38 (4 O) 3.26 -25.1 -29.6 -29.7 -30.8 0.93", "O 81 (Zn3) 3.28 5.30 5.54 5.10 5.73 0.54", "O 100 (GaZn3) 3.33 3.86 3.30 3.15 3.37 0.27", "O 91 (GaZn2) 3.56 3.36 3.46 3.19 3.59 0.77", "Zn 48 (4 O) 3.61 23.1 23.2 23.4 23.4 0.87", "O 154 (Zn4) 3.72 -1.40 1.57 1.44 1.65 0.82", "O 157 (Ga2Zn) 3.81 5.14 5.02 4.68 5.20 0.62", "O 139 (GaZn2) 3.86 4.98 5.20 4.86 5.31 0.38", "O 72 (Ga2Zn) 3.93 5.03 5.27 4.89 5.48 0.10", "O 115 (GaZn2) 3.97 4.45 4.68 4.31 4.85 0.74", "O 152 (Ga2Zn2) 4.00 1.48 1.40 1.31 1.44 0.77"]}, "run_times": ["r²SCAN ground state, with core levels and field gradients, in VASP, 2 runs (162 to 163 atoms): 385 to 532 s each on 16 vCPUs (Intel Xeon).", "LAK ground state, with core levels and field gradients, in VASP (163 atoms): 468 s on 16 vCPUs (Intel Xeon).", "HSE06 ground state, with core levels and field gradients, in VASP (163 atoms): 2,888 s on 16 vCPUs (Intel Xeon)."]}